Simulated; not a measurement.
{"formula": "BaP2O6", "space_group": "P2_12_12_1", "property": "vacancy", "of": {"defect": "P vacancy", "site": ["P", "4a", 0.0368, 0.3234, 0.6536], "charge": 0}, "method": {"name": "r²SCAN supercell, relaxed in a fixed cell", "program": "dft", "known_error": "In 25 pure metals the vacancy's energy was 0.3 eV from the measured one on average and up to 1.1 eV off, and five vacancies other than O's in compounds with a gap were 0.2 to 1.1 eV too low; no alloy or metallic compound was checked, and of magnetic compounds only two oxides, whose O vacancies were 0.3 and 0.9 eV too high."}, "notes": ["It is in a supercell of 108 atoms that repeats every 9.5 Å.", "In the compound the chemical potential of P is at most its element's, and wherever it is lower, the vacancy costs less by as much.", "Only the neutral defect was calculated, though in a crystal with a gap a charged one may cost less.", "An element's sites are numbered in the order in which the structure lists them.", "The remaining notes are on the crystal's structure and ground state.", "The gap in r²SCAN is typically 20 to 30% too narrow, by our tests."], "structure": {"cell": {"a": 4.511, "b": 8.35, "c": 13.434}, "sites": [["Ba", "4a", 0.0107, 0.0554, 0.124], ["P", "4a", 0.0368, 0.3234, 0.6536], ["P", "4a", 0.0412, 0.9711, 0.3952], ["O", "4a", -0.0003, 0.868, 0.7402], ["O", "4a", 0.0249, 0.882, 0.2994], ["O", "4a", 0.0309, 0.66, 0.8829], ["O", "4a", 0.0384, 0.3814, 0.0127], ["O", "4a", 0.1319, 0.6391, 0.1155], ["O", "4a", 0.1342, 0.9558, 0.9154]], "relaxed_in": "r²SCAN", "starting_structure": "a measured one from the Crystallography Open Database"}, "values": {"formation_energy_with_its_atom_put_in_its_element_eV": 10.03, "the_same_with_no_atom_moved_eV": 15.3, "element_as": "black P (space group Cmce; measured enthalpies usually start from red P or else from white P, which lies higher)", "change_of_net_moment_muB": 1.0}, "ground_state": {"method": "r²SCAN", "program": "dft", "energy_above_hull_meV_per_atom": 0, "magnetic_order": "none"}, "notes_on_the_results": {"notes": ["Of the sites that DFT relaxed, the cheapest is P1.", "Relaxing moves the nearest atoms: 4 O by between 0.30 Å inwards and 0.38 Å outwards. That counts only the distance from the site, and the whole move is up to 1.09 Å. The distances that shorten by 0.4 Å or more, to under 3.6 Å, are 1 O–O from 2.59 to 1.20 Å, 1 O–O from 3.33 to 2.75 Å, 1 O–O from 3.37 to 2.93 Å and 1 O–O from 4.18 to 3.58 Å.", "Some of its spins oppose each other, with up to 0.6 μB on one atom. The crystal's gap in r²SCAN is 6.24 eV, and the vacancy leaves 2.0 electrons in it, about 0.4 eV above the valence band, and 1.0 empty states in it, about 1.0 eV above the valence band, and 2.0 empty states in it, about 2.6 eV above the valence band. Further filled levels lie up to about 0.3 eV above the valence band.", "A learned potential (PET-OMat) gave DFT its first guesses, and found no other low minimum by pushing the atoms around this vacancy. From the undistorted crystal, DFT reached the same energy. 20 further starting structures for DFT had a new bond or two between the vacancy's anions, or one anion moved into the empty site. Those gave no clearly lower form. Also relaxed: P2 from its first guess, 0.20 eV higher (its largest move is O's 1.09 Å, its shortest new contact is O–O at 1.20 Å and its highest filled level lies about 0.7 eV above the valence band); P1 from a starting structure with an anion in the empty site, 0.33 eV higher (its largest move is O's 1.10 Å, its shortest new contact is O–O at 1.19 Å and its highest filled level lies about 0.9 eV above the valence band); P2 from a starting structure with bonded anions, 0.57 eV higher (its largest move is O's 1.33 Å, its shortest new contact is O–O at 1.21 Å and its highest filled level lies about 0.9 eV above the valence band); P2 from a starting structure with bonded anions, 1.61 eV higher; P2 from a starting structure with an anion in the empty site, 1.96 eV higher; P1 from a starting structure with bonded anions, 2.18 eV higher; P1 from a starting structure with bonded anions, 2.29 eV higher; P2 from a starting structure with an anion in the empty site, 2.34 eV higher; P2 from a starting structure with bonded anions, 2.42 eV higher; P1 from a starting structure with an anion in the empty site, 2.77 eV higher; P1 from a starting structure with an anion in the empty site, 2.79 eV higher."]}, "run_times": {"this_property": ["The learned potential PET-OMat, relaxations of a supercell with a vacancy (107 atoms, 2 defect positions): 8.3 min on 16 vCPUs (AMD EPYC).", "r²SCAN relaxation in a fixed cell, 49 runs (6 k-points): from 52 s (107 atoms, 14 steps) to 5.2 min (107 atoms, spin-polarised, 20 steps) on 16 vCPUs, summing to 1.9 h.", "r²SCAN single point, 51 runs (107 atoms, spin-polarised): from 30 s (6 k-points) to 99 s (12 k-points) on 16 vCPUs, summing to 44 min.", "r²SCAN single point, 2 runs (36 atoms): 34 s (18 k-points) and 63 s (36 k-points) on 4 vCPUs (AMD EPYC).", "Together these used 44 vCPU-hours.", "Its runs, timed or not, include those on the perfect crystal, but not any shared ones behind its element's energy."]}}